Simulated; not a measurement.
{"formula": "Ni6PdPt5", "space_group": "Immm", "property": "plasma frequency and Fermi velocity", "method": {"name": "r²SCAN", "program": "The DFT code and BoltzTraP2 26.3.1", "known_error": "In our tests on 28 metals, its plasma frequencies missed the measured ones by 13% in the median and were mostly too high, most of all in the magnets Fe and FeSn, at 1.7 and 2.6 times the measured."}, "notes": ["BoltzTraP2 interpolated the bands from 12423 irreducible k-points. The sums over the Fermi surface are at 300 K, without spin–orbit coupling. The plasma frequency is Drude's, unscreened. All electrons are taken to have one mean free path λ, which isn't calculated. Correlations that make electrons heavier are left out.", "These are the figures of the magnetic order that is given, and can change much with that order.", "The remaining notes are on the crystal's structure and ground state.", "r²SCAN can give a metal moments that are too large, or that the real one lacks, and can choose the wrong order."], "structure": {"cell": {"a": 3.832, "b": 7.137, "c": 11.479}, "sites": [["Ni", "4g", 0, 0.2501, 0], ["Ni", "8l", 0, 0.2498, 0.333], ["Pd", "2b", 0, 0.5, 0.5], ["Pt", "2c", 0.5, 0.5, 0], ["Pt", "4i", 0, 0, 0.1662], ["Pt", "4j", 0.5, 0, 0.333]], "relaxed_in": "r²SCAN", "starting_structure": "a calculated one from the Alexandria database"}, "values": {"plasma_frequency_eV": 6.19, "rms_fermi_velocity_1e5_m_per_s": 4.23, "resistivity_times_mean_free_path_1e-16_ohm_m2": 6.7, "lowest_plasma_frequency_eV": 5.84, "highest_plasma_frequency_eV": 6.38, "resistivity_times_mean_free_path_along_best_axis_1e-16_ohm_m2": 6.44, "resistivity_times_mean_free_path_along_worst_axis_1e-16_ohm_m2": 7.15, "spin_polarisation_of_current_percent": 20}, "ground_state": {"method": "r²SCAN", "program": "dft", "energy_above_hull_meV_per_atom": 10, "magnetic_order": "ferromagnetic"}, "notes_on_the_results": {"notes": ["The plasma frequency is 6.38 eV along a, 6.33 along c and 5.84 along b, with a root mean square of 6.19.", "The resistivity times λ is 6.44 × 10⁻¹⁶ Ω m² along a, 6.57 along c and 7.15 along b, with a harmonic mean of 6.70.", "The mean plasma frequency is 4.80 eV for the majority spin and 3.90 eV for the minority spin, which add in squares. In these sums the two spins have 0.20 and 0.87 states per eV and atom, with root-mean-square velocities of 7.62 and 2.96 × 10⁵ m/s. With one relaxation time, the current's spin polarisation is 20%, in favour of the majority spin."]}, "run_times": {"this_property": ["r²SCAN single point with band energies, 64 runs (12 atoms, 540 k-points, spin-polarised): from 28 s (bands at 303 k-points) to 90 s (bands at 335 k-points) on 16 vCPUs, summing to 59 min.", "BoltzTraP2, band interpolation and Boltzmann transport, 4 runs (12 atoms): from 29 s (24 bands, 560 irreducible k-points) to 42 s (25 bands, 1,513 irreducible k-points) on 4 vCPUs (AMD EPYC), summing to 2.2 min.", "BoltzTraP2, band interpolation and Boltzmann transport, 2 runs (12 atoms, 25 bands): 1.7 min (4,246 irreducible k-points) and 9.5 min (12,423 irreducible k-points) on 32 vCPUs (AMD EPYC).", "Together these used 22 vCPU-hours."]}}